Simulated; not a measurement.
{"formula": "LiCo2O4", "space_group": "C2/c", "property": "effective masses", "method": {"name": "r²SCAN+U without spin–orbit coupling or phonons, as the bare bands' conductivity masses, averaged over each edge's carriers at 300 K", "program": "The DFT code and BoltzTraP2 26.3.1"}, "notes": ["A carrier's mass is the harmonic mean over directions.", "The distance to the next band is the least at one k-point, among the states within 0.1 eV of the edge.", "The moments are held in their order, which a real crystal may have lost at 300 K. Another order, even of nearly the same energy, can halve or double a heavy mass.", "These masses can depend strongly on the U, and with the same U two codes differed by a quarter in one of our tests. Real carriers in such a crystal may hop as small polarons, which are left out.", "The remaining notes are on the crystal's structure and ground state.", "In our tests on oxides, the gap in r²SCAN with a U missed measured ones by 0.5 eV on average, and was about as often too wide as too narrow.", "r²SCAN+U can choose the wrong magnetic order, or give one to a crystal that really has none.", "With a U, an order of the d orbitals can distort a crystal far more than it really does."], "caution": "Some of these results are doubtful; see the notes after them.", "values": {"electron_mass_mₑ": 8.7, "electron_masses_by_direction_mₑ": {"at 22° from the normal to the bc plane": 6.6, "at 22° from c": 10, "along b": 11}, "electron_density_of_states_mass_mₑ": 8.4, "effective_density_of_conduction_states_at_300_K_per_cm3": 6.1e+20, "distance_to_the_next_conduction_band_of_its_spin_eV": 0.0, "hole_mass_mₑ": 3.3, "hole_masses_by_direction_mₑ": {"at 16° from c": 2.5, "along b": 2.7, "at 16° from the normal to the bc plane": 7.3}, "hole_density_of_states_mass_mₑ": 3.7, "effective_density_of_valence_states_at_300_K_per_cm3": 1.8e+20, "distance_to_the_next_valence_band_of_its_spin_eV": 0.02}, "structure": {"cell": {"a": 7.908, "b": 7.907, "c": 5.656, "beta": 134.32}, "sites": [["Li", "4e", 0, 0.3799, 0.25], ["Co", "4a", 0, 0, 0], ["Co", "4c", 0.25, 0.25, 0], ["O", "8f", 0.0002, 0.2408, 0.5297], ["O", "8f", 0.2238, 0.0156, 0.9671]], "relaxed_in": "r²SCAN+U (U = 2.3 eV on Co)", "starting_structure": "a calculated one from the Open Quantum Materials Database"}, "ground_state": {"method": "r²SCAN+U", "program": "dft", "energy_above_hull_meV_per_atom": 7, "magnetic_order": "antiferromagnetic"}, "notes_on_the_results": {"notes": ["HSE06 puts a band edge in another valley, so the masses may differ from these.", "The gap of these bands, 1.50 eV, is well under HSE06's, 2.57, but HSE06 can overstate the gaps of such compounds, so either may be the nearer.", "The magnetic cell is twice as large as the crystal's primitive cell. That folds the bands, so the next band can be the same one, brought from another wavevector.", "The remaining notes are on the crystal's structure and ground state.", "The crystal's relaxation began in space group Fd-3m with 14 atoms in the primitive cell, and didn't keep that symmetry."], "on_the_method": {"known_error": "We have no test on magnets or on bands as narrow as its electrons' and holes', whose masses depend strongly on the functional and the U, and whose real carriers often hop as small polarons."}}, "run_times": {"this_property": ["r²SCAN+U single point with band energies, 7 runs (28 atoms, 150 k-points, spin-polarised): from 29 s (bands at 12 k-points) to 88 s (bands at 288 k-points) on 16 vCPUs (AMD EPYC), summing to 6.4 min.", "BoltzTraP2, band interpolation and Boltzmann transport (28 atoms, 28 bands, 601 irreducible k-points): 43 s on 4 vCPUs (AMD EPYC).", "Together these used 1.7 vCPU-hours."]}}